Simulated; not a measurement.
{"formula": "MgAg9Ga2", "space_group": "P4/mmm", "property": "orbital make-up of the electronic states", "method": {"name": "r²SCAN, with Löwdin's projections of the states", "program": "our DFT code", "known_error": "In our tests on 61 crystals, our DFT code and VASP agreed within 0.05 eV on a centre and 1 point on a share nine times in ten, but another choice of orbitals often changes a share by 10 to 60% of itself, and typically moves a centre by 0.1 eV, or by 0.3 for an early metal's d and 0.7 for a metal's p."}, "notes": ["Our DFT code projects the states on free atoms' orbitals, made orthogonal by Löwdin's method, and our own script averages over energy, so counts and shares are approximate.", "A shell's centre is the mean energy of the middle 80% of its filled states, over all its element's atoms, and its marks are the means around their 10% and 90% points. Its count includes its share of the bonds, so a formally empty shell has one too.", "Energies are from the Fermi level, and states are counted down to −12 eV, or −17 for Ga 4s and Ga 4p. A shell may have gaps between its marks, so its centre is a mean and needn't be a level. Weight in a distant band can pull a mark far out, and the centre too.", "Densities of states are of both spins, and are converged to about 5%, except beside narrow peaks and in dips. Those at the Fermi level are averaged over about 0.1 eV, so beside a steep edge they take in its tail."], "caution": "Some of these results are doubtful; see the notes after them.", "structure": {"cell": {"a": 4.102, "c": 12.201}, "sites": [["Mg", "1a", 0, 0, 0], ["Ag", "1c", 0.5, 0.5, 0], ["Ag", "2e", 0, 0.5, 0.5], ["Ag", "2h", 0.5, 0.5, 0.3352], ["Ag", "4i", 0, 0.5, 0.1697], ["Ga", "2g", 0, 0, 0.335]], "relaxed_in": "r²SCAN", "starting_structure": "a calculated one from the Alexandria database"}, "values": {"filled_shells": {"Ag 4d": {"electrons_per_atom": 9.8, "centre_eV": -5.11, "lower_mark_eV": -6.3, "upper_mark_eV": -3.8}, "Ga 4s": {"electrons_per_atom": 1.5, "centre_eV": -6.36, "lower_mark_eV": -8.8, "upper_mark_eV": -1.6}, "Ga 4p": {"electrons_per_atom": 2.6, "centre_eV": -3.31, "lower_mark_eV": -6.5, "upper_mark_eV": -0.4}}, "states_at_the_fermi_level_per_eV_per_atom": 0.28, "mean_states_per_eV_per_atom_in_ranges_from_the_fermi_level": {"−1.5 to 0 eV": 0.3, "−0.3 to 0 eV": 0.27, "0 to 0.3 eV": 0.28, "0 to 1.5 eV": 0.28}, "shares_at_the_fermi_level_percent": {"Ga 4p": 38, "Ag 4d": 12, "Ga 4s": 6, "the rest": 44}, "states_at_the_fermi_level_per_eV_per_atom_of_its_element": {"Ag 4d": 0.045, "Ga 4s": 0.096, "Ga 4p": 0.62}}, "ground_state": {"method": "r²SCAN", "program": "our DFT code", "energy_above_hull_meV_per_atom": 25, "magnetic_order": "none"}, "notes_on_the_results": {"notes": ["Within 1.5 eV of the Fermi level the density of states, per eV and atom and averaged over about 0.1 eV, is highest (0.34) at −0.65 eV. Within 1.5 eV of the Fermi level it is lowest (0.21) at the lower end of that range.", "The rest of the states lies in shells that aren't named, such as most elements' outer s, or in no orbital, as between the atoms. At the Fermi level it is so large that the named shells are a poor description. Most metals' empty p shells aren't projected on, so their neighbours' counts and shares take in part of that weight."]}, "run_times": {"this_property": ["Our DFT code, r²SCAN single point with density of states (12 atoms, 243 k-points, 1,536-point k-mesh for the density of states): 22 s on 16 vCPUs (AMD EPYC)."]}}